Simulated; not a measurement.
{"material": "amorphous Ti₄₂Al₂₉Hf₂₉ oxide", "nominal_atomic_percent": {"Al": 10.16, "Hf": 10.16, "O": 64.97, "Ti": 14.71}, "how_its_cells_were_made": "The learned potential PET-MAD-S 1.6 cooled 6 melts of about 98 atoms (starting temperature 3700 to 4400 K) at 82 to 96 K/ps, with its pressure corrected to DFT's, to 45% of their starting temperature, and then to 300 K in a few ps. VASP, in r²SCAN+rVV10 without spin, then relaxed each glass's atoms and volume at 0 K. Springs kept the hot anions from pairing. So fast a quench leaves more disorder than a real glass has, and the composition may really crystallise or unmix.", "cell": "Number 2 of 6. One cell's values scatter about the glass's.", "atoms_in_the_cell": {"Al": 10, "Hf": 10, "O": 63, "Ti": 14}, "structure": {"method": "A learned potential's quench, last relaxed in r²SCAN+rVV10 by our DFT code.", "cubic_cell_side_angstrom": 10.498, "positions_angstrom": {"Al": [[4.69, 7.51, 1.94], [9.93, 7.48, 8.86], [2.54, 2.12, 3.64], [10.47, 4.27, 7.7], [1.68, 10.39, 2.4], [2.89, 0.0, 5.64], [4.19, 0.99, 8.36], [8.91, 4.82, 2.73], [10.03, 5.21, 0.18], [9.18, 3.65, 5.44]], "Hf": [[2.62, 8.24, 7.42], [2.24, 5.07, 5.43], [5.53, 8.55, 9.68], [9.83, 1.98, 2.12], [9.96, 7.76, 2.2], [7.84, 6.1, 7.37], [8.08, 10.39, 9.01], [8.07, 0.96, 5.0], [2.16, 7.93, 0.21], [2.26, 5.18, 2.1]], "O": [[6.77, 9.97, 5.15], [4.13, 8.96, 1.14], [4.4, 4.5, 2.28], [7.26, 2.62, 5.64], [1.59, 8.28, 2.26], [6.21, 7.32, 6.38], [9.82, 1.87, 5.69], [10.14, 0.04, 8.81], [7.48, 1.74, 8.65], [5.08, 2.45, 7.67], [0.54, 4.48, 9.37], [2.19, 9.89, 4.04], [9.25, 3.32, 3.68], [0.58, 1.75, 0.36], [7.15, 4.75, 3.02], [0.86, 6.2, 0.93], [9.7, 3.88, 1.31], [2.73, 3.96, 6.96], [8.32, 0.93, 3.04], [10.18, 8.38, 0.09], [2.23, 3.88, 3.73], [0.96, 1.56, 3.11], [8.73, 6.16, 1.4], [8.19, 8.62, 2.49], [3.17, 1.03, 2.26], [3.61, 8.04, 9.16], [8.89, 6.01, 9.5], [10.41, 10.15, 2.01], [6.38, 9.54, 8.02], [6.4, 4.55, 0.22], [4.99, 2.24, 0.57], [8.57, 8.37, 8.24], [9.95, 6.22, 7.4], [3.6, 6.44, 6.91], [5.94, 0.13, 2.13], [8.72, 3.91, 7.42], [1.29, 10.12, 6.55], [1.2, 7.75, 8.77], [6.54, 6.86, 8.99], [8.43, 5.33, 5.42], [1.34, 7.01, 5.86], [0.33, 4.46, 5.88], [4.8, 0.06, 9.75], [6.3, 4.7, 7.49], [8.77, 0.69, 0.47], [8.57, 7.71, 5.85], [3.49, 8.5, 5.45], [3.22, 1.6, 5.11], [7.16, 9.42, 0.03], [3.42, 6.55, 1.15], [2.67, 6.41, 3.81], [5.26, 6.97, 3.54], [8.67, 10.49, 6.76], [6.05, 7.28, 0.9], [3.65, 10.19, 7.27], [4.07, 4.59, 9.28], [2.51, 3.76, 0.71], [1.91, 9.98, 0.4], [4.67, 5.03, 5.22], [10.14, 5.95, 3.45], [0.53, 2.46, 7.94], [2.85, 1.82, 9.13], [10.45, 8.23, 4.2]], "Ti": [[4.7, 7.03, 5.49], [7.2, 6.12, 0.11], [1.56, 2.81, 9.76], [7.0, 2.95, 7.46], [1.79, 8.09, 4.21], [4.64, 3.91, 0.43], [0.04, 0.86, 7.1], [7.66, 10.13, 1.73], [9.91, 6.61, 5.35], [7.39, 8.98, 6.52], [0.12, 10.32, 0.12], [5.54, 5.08, 3.55], [4.52, 0.47, 1.11], [4.38, 4.27, 7.59]]}}, "density": {"method": "The volume that VASP's r²SCAN+rVV10 gave after the learned potential's quench.", "known_error": "It was 4% from the measured density (root mean square) in 45 oxide glasses and dense films.", "g_per_cm3": 5.36}, "thermal_conductivity": {"method": "Calculated by the harmonic theory of Allen and Feldman, in r²SCAN+rVV10 without spin, by our plane-wave PAW DFT code. That relaxed the cell's atoms again at its volume, to 0.003 eV/Å, and found its force constants by perturbation theory, at 500 eV and Γ. They were interpolated to 4×4×4 wavevectors, with the long-ranged forces of the Born charges. A mode's diffusivity sums its couplings to the others by the heat flux, and we gave that sum's delta function a Gaussian's standard deviation of 1.3 meV, which is four spacings of the lower half of the modes. The modes have Bose–Einstein statistics, and the structure is frozen at every temperature. Anharmonicity, the long free paths of sound waves, any electrons' heat and a film's interfaces are left out.", "known_error": "It usually reads low, and it failed its check on films. For about 55 bulk oxide glasses at room temperature, it gave a median 0.8 of the measured value, and 0.65 to 1.1 for eight in ten. About a quarter of those were measured as diffusivities, which we multiplied by our own heat capacities. For 19 oxide and nitride films the median was 0.8 too, but that range was 0.5 to 1.6, and it predicted the changes between one laboratory's films no better than assuming none. In–Zn and In–Ga–Zn oxides read 0.45 to 0.75, and no oxide of Hf or Zr could be checked. Other temperatures are nearly unchecked, and the cold values can be much lower still, as Si₃N₄'s was at 100 K.", "at_300_k_w_per_m_k": 0.94, "along_x_y_and_z_at_300_k_w_per_m_k": [0.885, 0.928, 1.01], "by_temperature_w_per_m_k": {"100 K": 0.394, "150 K": 0.591, "200 K": 0.743, "250 K": 0.856, "300 K": 0.94, "400 K": 1.05, "500 K": 1.11, "600 K": 1.15}}, "dielectric_response": {"method": "Perturbation theory in r²SCAN+rVV10 by our DFT code, on a shifted 2×2×2 mesh, with the ions' part from the harmonic modes at Γ. One soft mode can dominate that part in a cell.", "known_error": "These weren't themselves checked against measurements. In 356 oxide cells both constants were a median 2% above those of a method in VASP, whose static constant erred by about 25% against measured oxides. That one was 1.6 to 1.8 times too high for five of nine films with much La or Zr, and only 0.4 to 0.6 of the four highest measured constants, those of Nb₂O₅, SrTa₂O₆, LaLuO₃ and a bismuth borate.", "electronic_dielectric_constant": 4.2, "static_dielectric_constant": 16.5, "mean_born_charges_e": {"Al": 3.16, "Hf": 4.88, "O": -2.31, "Ti": 4.65}}, "run_times": ["r²SCAN+rVV10 relaxation, perturbation theory with a field and Allen–Feldman sums in our DFT code (97 atoms): 615 s on 16 vCPUs (AMD EPYC)."]}